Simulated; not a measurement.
{"formula": "Ca2PtN2", "space_group": "I4/mmm", "property": "magnetic ground state among collinear orders", "method": {"name": "r²SCAN", "program": "dft", "known_error": "On insulators without a U in our tests, it told rightly whether a magnet has a net moment or is an antiferromagnet in 124 of 135, missed measured ordered moments by 0.4 μB on average, and gave an order to 9 of 22 that really have none. Its competing phases and elements may have used one too. Put on one zero, their energies agreed within 0.13 meV per atom in nine of ten, but about one magnetic run in fifty ended in another state."}, "notes": ["The moments are spins alone, and a site's is that within a sphere whose radius is about 0.4 of its atom's shortest bond.", "The values with spin–orbit coupling rest on a further run, with no atom moved and the spins started along c. All the others leave it out.", "The magnetic orders were compared without spin–orbit coupling, which is strong on Pt, and can change which is lowest."], "caution": "Some of these results are doubtful; see the notes after them.", "values": {"magnetic_order": "antiferromagnetic", "kind_of_order_is_decided_in_this_method": true, "net_moment_μB_per_formula_unit": 0.0, "site_moments_μB": {"Pt": [0.51, -0.51], "N": [0.38, -0.38]}, "with_spin_orbit": {"sizes_of_spin_moments_μB": {"Pt": 0.49, "N": 0.37}}, "without_it_on_the_same_k_points": {"sizes_of_spin_moments_μB": {"Pt": 0.51, "N": 0.38}}, "list_of_orders": [{"order": "the ground state's order (spins opposed in all of the Pt–Pt pairs at 3.59 Å and half at 6.73 Å)", "energy_meV_per_magnetic_atom": -120}, {"order": "spins opposed in half of the Pt–Pt pairs at 3.59 Å and half at 6.73 Å", "energy_meV_per_magnetic_atom": -93}, {"order": "spins opposed in none of the Pt–Pt pairs at 3.59 Å and all at 6.73 Å", "energy_meV_per_magnetic_atom": -66}, {"order": "parallel spins", "energy_meV_per_magnetic_atom": 0}]}, "structure": {"cell": {"a": 3.59, "c": 12.476}, "sites": [["Ca", "4e", 0, 0, 0.3474], ["Pt", "2a", 0, 0, 0], ["N", "4e", 0, 0, 0.1533]], "relaxed_in": "r²SCAN", "starting_structure": "a calculated one, made by putting other elements into a structure from the Materials Project or the Crystallography Open Database and relaxing it with the learned potential PET-OMat"}, "ground_state": {"method": "r²SCAN", "program": "dft", "energy_above_hull_meV_per_atom": 0}, "notes_on_the_results": {"notes": ["By their coarse meshes of k-points, the list's energies can be several meV off.", "Spins are opposed in all of the Pt–Pt pairs at 3.59 Å and in none at 5.08 Å. The spins form alternating (110) layers, 2.5 Å apart.", "This is the lowest state found from five collinear starts. The list's distances and energies, per Pt, are from rougher runs with fewer k-points, on the structure relaxed from parallel spins. With the two compared states relaxed and with the full k-points, this state lies 120 meV per Pt below parallel spins. The list leaves out the state without moments, which lies at +57.", "Calculated moments can open a gap as narrow as this crystal's in one that is really a metal, as r²SCAN's do in TaSe₂, though a real gap may also be wider."]}}